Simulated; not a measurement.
{"formula": "Ce4NbO10", "space_group": "R-3m", "property": "band gap", "method": {"name": "HSE06, without phonons or spin–orbit coupling", "program": "dft"}, "notes": ["HSE06 exaggerates a metal's splitting of the spins, and can make a half-metal of one that really has no such gap, or no moments.", "The calculation keeps the crystal's symmetry, so it could miss a gap that needs orbitals or charges to order, or atoms to pair.", "The remaining notes are on the crystal's structure and ground state.", "r²SCAN+U can choose the wrong magnetic order, or give one to a crystal that really has none."], "caution": "Some of these results are doubtful; see the notes after them.", "structure": {"cell": {"a": 3.812, "c": 46.166}, "sites": [["Ce", "6c", 0, 0, 0.201], ["Ce", "6c", 0, 0, 0.397], ["Nb", "3a", 0, 0, 0], ["O", "6c", 0, 0, 0.0424], ["O", "6c", 0, 0, 0.1496], ["O", "6c", 0, 0, 0.2534], ["O", "6c", 0, 0, 0.3423], ["O", "6c", 0, 0, 0.4485]], "relaxed_in": "r²SCAN+U (U = 1 eV on Ce)", "starting_structure": "a calculated one from the Alexandria database"}, "values": {"band_gap_eV": 0.0, "gap_of_one_spin_eV": 3.04, "sizes_of_the_largest_moments_within_atomic_spheres_μB": {"Ce": 0.49}}, "ground_state": {"method": "r²SCAN+U", "program": "dft", "energy_above_hull_meV_per_atom": 75, "band_gap_eV": 0.0, "magnetic_order": "ferromagnetic", "kind_of_order_is_decided_in_this_method": false}, "notes_on_the_results": {"notes": ["It is a half-metal in HSE06: the minority spin has a gap of 3.04 eV, with the Fermi level about 2.2 eV above the gap's lower edge.", "HSE06's state is the lower of two that were found with the d or f orbitals filled differently, by 3 meV per atom.", "In r²SCAN+U it is a half-metal too.", "The remaining notes are on the crystal's structure and ground state.", "The magnetic order is undecided, since the lowest states are too close to rank with confidence.", "The ground state's Fermi level lies about 0.2 eV above a gap of about 1.7 eV, with 1 electron between them for every 15 atoms.", "The crystal comes out as a metal with its U, which suits insulators: a U favours moments, and an order of charges or orbitals that would open a gap can be missed."], "on_the_method": {"known_error": "In our tests HSE06 and r²SCAN disagreed on which magnets are half-metals, as on Co₂MnSi and Co₂FeSi, and we have no test of one spin's gap against measurement."}}, "run_times": {"this_property": ["HSE06 single point with band energies, 2 runs (15 atoms, 98 k-points, bands at 9 k-points, spin-polarised): 17 to 19 min each on 16 vCPUs (Intel Xeon).", "PBEsol+U single point, 2 runs (15 atoms, 16 k-points, spin-polarised): 26 to 28 s each on 4 vCPUs (Intel Xeon).", "PBEsol+U search for the lowest filling of the orbitals (15 atoms, 16 k-points, spin-polarised, light settings): 98 s on 4 vCPUs (Intel Xeon).", "Together these used 9.8 vCPU-hours."]}}